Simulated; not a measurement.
{"formula": "V6WMo2", "space_group": "Fmmm", "property": "electric field gradients and quadrupole couplings", "method": {"name": "r²SCAN", "program": "dft", "known_error": "In our tests on 74 crystals, 83 quadrupole couplings of various elements lay typically 10% from the measured ones, and within 25% four times in five, though small ones can be far off."}, "notes": ["The gradients are for atoms at rest. Vzz is the tensor's principal value of largest size. A coupling is the size of eQVzz/h, for the isotope's tabulated quadrupole moment Q (Stone, IAEA, INDC(NDS)-0833, 2021). A site's number counts its element's sites in the structure's order.", "Spin–orbit coupling is left out, which can move the gradients at and beside W. In our tests it moved some heavy elements' by next to nothing, and Bi's in Bi₂Se₃ by over half.", "We haven't compared a gradient at W with measurement, so the known error doesn't cover it."], "caution": "Some of these results are doubtful; see the notes after them.", "structure": {"cell": {"a": 3.053, "b": 4.408, "c": 37.64}, "sites": [["V", "8i", 0, 0, 0.1104], ["V", "8i", 0, 0, 0.2235], ["V", "8i", 0, 0, 0.4426], ["W", "4a", 0, 0, 0], ["Mo", "8i", 0, 0, 0.3331]], "relaxed_in": "r²SCAN", "starting_structure": "a calculated one from the Alexandria database"}, "values": {"sites": {"V1": {"Vzz_1e21_V_per_m2": 0.14, "asymmetry": 0.14, "Vzz_axis": "along c", "isotope": "51V", "quadrupole_coupling_size_MHz": 0.18, "highest_NQR_line_MHz": 0.038}, "V2": {"Vzz_1e21_V_per_m2": -0.16, "asymmetry": 0.91, "Vzz_axis": "along a", "isotope": "51V", "quadrupole_coupling_size_MHz": 0.203, "highest_NQR_line_MHz": 0.04}, "V3": {"Vzz_1e21_V_per_m2": 0.54, "asymmetry": 0.55, "Vzz_axis": "along b", "isotope": "51V", "quadrupole_coupling_size_MHz": 0.683, "highest_NQR_line_MHz": 0.142}, "W": {"Vzz_1e21_V_per_m2": 8.54, "asymmetry": 0.93}, "Mo": {"Vzz_1e21_V_per_m2": -2.58, "asymmetry": 0.22, "isotope": "95Mo", "quadrupole_coupling_size_MHz": 1.37, "highest_NQR_line_MHz": 0.408}}}, "ground_state": {"method": "r²SCAN", "program": "dft", "energy_above_hull_meV_per_atom": 30, "magnetic_order": "none"}, "notes_on_the_results": {"notes": ["At V1, a coarser mesh of k-points changes the gradient by 24%.", "At V2, a coarser mesh of k-points changes the gradient by 15%.", "By Löwdin's projections, V1's d orbitals hold 3.98 electrons, and dxy + dx²−y² − (dxz + dyz)/2 − dz² is −0.08, with z along the axis of Vzz; V2's d orbitals hold 3.98 electrons, and dxy + dx²−y² − (dxz + dyz)/2 − dz² is 0.00, with z along the axis of Vzz; V3's d orbitals hold 3.99 electrons, and dxy + dx²−y² − (dxz + dyz)/2 − dz² is +0.10, with z along the axis of Vzz. These counts move charge from anions to cations, so they compare only between sites with like neighbours, and to about 0.03 electron. A positive imbalance makes Vzz more positive, but uneven p orbitals, which aren't counted, often outweigh it.", "At W and Mo, a coarser mesh of k-points may change the gradient by up to a quarter, or by 0.04 × 10²¹ V/m² where it is small.", "Where the asymmetry is near 1, Vzz's sign and axis say little."]}, "run_times": {"this_property": ["r²SCAN single point with electric field gradients, 2 runs (9 atoms): 15 s (1,575 k-points) and 34 s (3,159 k-points) on 16 vCPUs (AMD EPYC).", "r²SCAN single point (9 atoms, 704 k-points): 46 s on 4 vCPUs (AMD EPYC).", "Together these used 16 vCPU-minutes."]}}